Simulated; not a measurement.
{"material": "amorphous Al₈₀Hf₂₀ oxide", "family": "amorphous high-κ oxides", "design": {"base": "Al", "second": "Hf", "second_percent": 20, "third": null, "third_percent": 0, "fourth": null, "fourth_percent": 0, "nitrogen": 0}, "nominal_atomic_percent": {"Al": 30.77, "Hf": 7.69, "O": 61.54}, "method": "The learned potential PET-MAD-S 1.6 cooled 6 melts of about 98 atoms (starting temperature 3300 to 4200 K) at 73 to 93 K/ps, with its pressure corrected to DFT's, to 45% of their starting temperature, and then to 300 K in a few ps. r²SCAN+rVV10 then relaxed each glass's atoms and volume at 0 K. Springs kept the hot anions from pairing. So fast a quench leaves more disorder than a real glass has, and the composition may really crystallise or unmix. VASP then calculated the cells in r²SCAN+rVV10 at one k-point, without spin. A cell counts as relaxed if no force is over 0.15 eV/Å. A learned potential proposes how the ions follow a strain or a field, and directions in which it slides are pinned. That can leave one cell's modulus a fifth too high. The moduli are Voigt's averages, an upper bound. Neighbours are counted within 1.32 times the cation's usual distance to its three nearest anions, and their means are over the cations. The mean bond length averages each kind of bond's median. The formation energy is from the elements' crystals and molecules, whose runs had their own cutoff and k-meshes, with no correction. The electrons' responses are plain r²SCAN's. The spectrum is of independent electrons on a finer mesh, with the empty bands raised by HSE06's shift. Tauc's line is fitted where α is 30,000 to 200,000 per cm, and no gap is given where it ends well below the cells' lowest transitions. The index is at 633 nm, from ε∞ in a finite field, with that spectrum's dispersion.", "check_against_measurements": {"summary": "Against measurements on dense films and bulk glasses of oxides and oxynitrides, this method's mean error, and its root-mean-square error in a change, were: density 1% low and 5% (45 cases); Young's modulus 18% low and 21% (29 cases); index 1% high and 3% (34 cases); dielectric constant κ 3% low and 37% (76 cases); Tauc gap 13% low and 23% (31 cases, and 1 with no value). Over amorphous materials of all sorts, they were 1% high and 2% for 50 bond lengths, and 1% high and 13% for 53 coordination numbers. No formation energy or thermal conductivity was compared.", "properties": {"density": {"bar": "met", "least_change_taken_as_resolved": "12%"}, "Young's modulus": {"bar": "missed, with an error in a change of 21% (23% among films), against a bar of 11% and 64% for predicting no change", "least_change_taken_as_resolved": "26%"}, "refractive index": {"bar": "missed, with an error in a change of 4.1% among films, against a bar of 3.5% and 19% for predicting no change", "least_change_taken_as_resolved": "7%"}, "dielectric constant κ": {"bar": "missed, with an error in a change of 37% (45% among films), against a bar of 15% and 90% for predicting no change", "least_change_taken_as_resolved": "57%"}, "Tauc gap": {"bar": "missed, with an error in a change of 23%, against a bar of 9% and 39% for predicting no change", "least_change_taken_as_resolved": "26%"}, "mean bond length": {"bar": "missed, with an error in a change of 2.7% among films, against a bar of 2% and 22% for predicting no change", "least_change_taken_as_resolved": "4%"}, "mean coordination number": {"bar": "missed, with an error in a change of 13% (15% among films), against a bar of 10% and 69% for predicting no change", "least_change_taken_as_resolved": "17%"}}}, "density_g_per_cm3": {"mean": 4.732, "standard_error": 0.045, "cells": 6}, "youngs_modulus_gpa": {"mean": 152.853, "standard_error": 3.945, "cells": 6}, "refractive_index": {"mean": 1.77, "standard_error": 0.009, "cells": 4}, "static_dielectric_constant": {"mean": 10.559, "standard_error": 0.289, "cells": 4}, "tauc_gap_ev": {"mean": 5.825, "standard_error": 0.135, "cells": 4}, "mean_coordination": {"mean": 4.938, "standard_error": 0.036, "cells": 6}, "mean_bond_length_angstrom": {"mean": 1.88, "standard_error": 0.003, "cells": 6}, "formation_energy_ev_per_atom": {"mean": -3.333, "standard_error": 0.007, "cells": 6}, "reuss_lower_bound_on_youngs_modulus_gpa": 138.659, "neighbours": {"Al": {"O": {"number": 4.6, "median_distance_angstrom": 1.803}}, "Hf": {"O": {"number": 6.289, "median_distance_angstrom": 2.104}}, "O": {"Al": {"number": 2.3, "median_distance_angstrom": 1.803}, "Hf": {"number": 0.786, "median_distance_angstrom": 2.104}}}, "spectrum": {"note": "Near and below the gap it includes the defect states that so fast a quench leaves.", "photon_energy_ev": [4.8, 5.3, 5.8, 6.3, 6.8, 7.3, 7.8, 8.3, 8.8], "epsilon_2": [0.0, 0.0, 0.015, 0.132, 0.406, 0.94, 1.559, 2.1, 2.323]}, "notes_on_the_results": {"remarks": ["HSE06's highest filled and lowest empty levels at Γ, which may be a defect's, lie 5.68, 5.52, 5.88, 5.70 eV apart in the cells. It puts the six levels on each side of the gap 1.18 eV further apart, on average, than r²SCAN does.", "Tauc's line is fitted to the cells' mean r²SCAN spectrum of independent electrons, raised by that much, where α is 30,000 to 200,000 cm⁻¹. α first reaches 10,000 cm⁻¹ at 6.20 eV and 100,000 cm⁻¹ at 7.00 eV.", "The cells' own indices are 1.798, 1.759, 1.759, 1.764, and those cells' mean density is 4.735 g/cm³."]}, "run_times": ["melt and quench on the learned potential PET-MAD-S 1.6 (with VASP's single points, to correct its pressure), 6 runs (96 to 99 atoms): 2,692 to 5,822 s each on 4 vCPUs (AMD EPYC, Intel Xeon).", "r²SCAN+rVV10 relaxation in VASP, 6 runs (96 to 99 atoms): 263 to 454 s each on 16 vCPUs (AMD EPYC).", "r²SCAN response to a field in VASP, 4 runs (96 to 99 atoms): 753 to 1,265 s each on 16 vCPUs (AMD EPYC).", "r²SCAN+rVV10 force constants in VASP, 4 runs (96 to 99 atoms): 501 to 796 s each on 16 vCPUs (AMD EPYC).", "r²SCAN+rVV10 elastic constants in VASP, 6 runs (96 to 99 atoms): 636 to 995 s each on 16 vCPUs (AMD EPYC, Intel Xeon).", "HSE06 levels in VASP, 4 runs (96 to 99 atoms): 103 to 195 s each on 16 vCPUs (AMD EPYC, Intel Xeon).", "r²SCAN optical spectrum in VASP, 4 runs (96 to 99 atoms): 310 to 921 s each on 16 vCPUs (AMD EPYC, Intel Xeon)."]}